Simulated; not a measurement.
{"formula": "TiN", "space_group": "Fm-3m", "property": "the elastic constants, and the bulk, shear and Young's moduli", "method": {"name": "small strains, starting from the crystal as relaxed in optB86b-vdW", "program": "VASP 6.6.1", "run_in": "optB86b-vdW", "as_run": ["VASP strained the relaxed crystal, in optB86b-vdW."], "in_general": "The cell is strained slightly along each independent direction, its atoms are relaxed, and the elastic constants are read from the stresses, in the ground state's own method and magnetic order. The moduli are Hill's means for a dense polycrystal at 0 K. They say how a perfect crystal gives at first, and nothing of when it yields or breaks. Our DFT code, VASP or ABINIT gives the forces and stresses, and our own scripts fit the constants to them. Outside our DFT code they also relax the atoms, and they correct VASP's stress for its cutoff."}, "notes": ["VASP strained the relaxed crystal, in optB86b-vdW."], "structure": {"cell": {"a": 4.226}, "sites": [["Ti", "4a", 0, 0, 0], ["N", "4b", 0.5, 0.5, 0.5]], "relaxed_in": "optB86b-vdW", "starting_structure": "a measured one from the Crystallography Open Database"}, "values": {"bulk_modulus_in_GPa": 292, "shear_modulus_in_GPa": 196, "Young's_modulus_in_GPa": 481}, "notes_on_the_results": {"notes": ["Elastic constants in GPa (atoms relaxed under strains of about 2%): C₁₁ = 626, C₁₂ = 125, C₄₄ = 167.", "A polycrystal, by Hill's mean: bulk modulus 292 GPa, shear modulus 196 GPa, Young's modulus 481 GPa, Poisson's ratio 0.23."]}, "run_times": {"this_calculation": ["The learned potential PET-OMat, finite-difference Hessian to precondition DFT's relaxation, 2 runs (2 atoms): 1 s each on 4 vCPUs (AMD EPYC).", "VASP, optB86b-vdW relaxation in a fixed cell for the elastic constants, 2 runs (2 atoms, 27×27×27 k-mesh, 1 step): 2.3 min each on 16 vCPUs (AMD EPYC).", "Together these used 74 vCPU-minutes."]}}